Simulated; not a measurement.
{"formula": "Sr2HgOsO6", "space_group": "R3", "property": "electric field gradients and quadrupole couplings", "method": {"name": "r²SCAN", "program": "dft", "known_error": "These runs use the DFT code's usual PAW data, as the ground state did."}, "notes": ["The gradients are for atoms at rest. Vzz is the tensor's principal value of largest size. A coupling is the size of eQVzz/h, for the isotope's tabulated quadrupole moment Q (Stone, IAEA, INDC(NDS)-0833, 2021). A site's number counts its element's sites in the structure's order.", "Spin–orbit coupling is left out, which can move the gradients at and beside Hg and Os. In our tests it moved some heavy elements' by next to nothing, and Bi's in Bi₂Se₃ by over half.", "We haven't compared a gradient at Hg and Os with measurement, so the known error doesn't cover it.", "The gradient at Os depends on how its open d shell is filled, which spin–orbit coupling, left out here, can change. In our tests on four salts of Fe with nearly degenerate d orbitals, the splittings were mostly 1.6 to 3 times too large.", "The remaining notes are on the crystal's structure and ground state.", "The magnetic orders were compared without spin–orbit coupling, which is strong on Os, and can change which is lowest.", "r²SCAN can choose the wrong magnetic order, or give one to a crystal that really has none."], "caution": "Some of these results are doubtful; see the notes after them.", "structure": {"cell": {"a": 5.928, "c": 16.236}, "sites": [["Sr", "3a", 0, 0, 0], ["Sr", "3a", 0, 0, 0.4896], ["Hg", "3a", 0, 0, 0.2134], ["Os", "3a", 0, 0, 0.7975], ["O", "9b", -0.0086, 0.2666, 0.7413], ["O", "9b", 0.0708, 0.6571, 0.5449]], "relaxed_in": "r²SCAN", "starting_structure": "a calculated one from the Alexandria database"}, "values": {"sites": {"Sr1": {"Vzz_1e21_V_per_m2": -4.56, "asymmetry": 0.44, "isotope": "87Sr", "quadrupole_coupling_size_MHz": 33.7, "highest_NQR_line_MHz": 5.52}, "Sr2": {"Vzz_1e21_V_per_m2": 7.43, "asymmetry": 0.23, "isotope": "87Sr", "quadrupole_coupling_size_MHz": 54.8, "highest_NQR_line_MHz": 9.09}, "Hg": {"Vzz_1e21_V_per_m2": 60.1, "asymmetry": 0.12, "Vzz_axis": "along c", "isotope": "201Hg", "quadrupole_coupling_size_MHz": 562, "highest_NQR_line_MHz": 282}, "Os": {"Vzz_1e21_V_per_m2": -21.0, "asymmetry": 0.91, "isotope": "189Os", "quadrupole_coupling_size_MHz": 436, "highest_NQR_line_MHz": 246}, "O1": {"Vzz_1e21_V_per_m2": -6.26, "asymmetry": 0.84, "isotope": "17O", "quadrupole_coupling_size_MHz": 3.88, "highest_NQR_line_MHz": 1.05}, "O2": {"Vzz_1e21_V_per_m2": 10.2, "asymmetry": 0.57, "isotope": "17O", "quadrupole_coupling_size_MHz": 6.31, "highest_NQR_line_MHz": 1.79}}}, "ground_state": {"method": "r²SCAN", "program": "dft", "energy_above_hull_meV_per_atom": 91, "magnetic_order": "antiferromagnetic"}, "notes_on_the_results": {"notes": ["The gradients are those of the magnetic state, whose order, uneven filling of the orbitals or slight distortion can give a site a gradient or an asymmetry that the structure's symmetry forbids. Where it makes a site's atoms differ, the largest is given. Vzz runs from −21.0 to −20.3 at Os, from −6.26 to +6.21 at O1 and from +8.0 to +10.2 at O2. An NQR line leaves out the hyperfine field of that order, which would split it.", "Where the asymmetry is near 1, Vzz's sign and axis say little.", "The remaining notes are on the crystal's structure and ground state.", "In its magnetic order, a distortion strains the crystal by up to 0.9% and shifts atoms by up to 0.08 Å, which is averaged out in the structure that is given.", "The ground state's band edges weren't searched for again with spin–orbit coupling, so its gap with that may be too wide.", "Without a U, the gap in r²SCAN of a compound with moments on an open d shell can be several times too narrow."]}, "run_times": {"this_property": ["r²SCAN single point with electric field gradients (40 atoms, 128 k-points, spin-polarised): 8.7 min on 16 vCPUs (Intel Xeon)."]}}